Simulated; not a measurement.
{"formula": "Ti4MoCo3", "space_group": "P4/mmm", "property": "magnetic moments under pressure", "method": {"name": "r²SCAN, from cells of slightly less and more volume with the shape and atoms relaxed, at 0 K", "program": "dft", "known_error": "In our tests of r²SCAN on three strongly magnetic metals, the net moment's fall with pressure was within 12% of the measured one in two of them, but three times too small in YFe₂, and in 29 crystals whose d ln m/d ln V was 1 or more, another meta-GGA found no magnetic order in half, and typically differed by a factor of two in the rest."}, "notes": ["The remaining notes are on the crystal's structure and ground state.", "r²SCAN puts the magnetic metals Cr, Fe and Co too low in energy beside many of their compounds, so one that has been made can seem unstable, most of all where that element is among its competing phases.", "r²SCAN can give a metal moments that are too large, or that the real one lacks, and can choose the wrong order."], "caution": "The crystal's structure or ground state is in some doubt; see the notes after the results.", "structure": {"cell": {"a": 3.033, "c": 12.147}, "sites": [["Ti", "2g", 0, 0, 0.1316], ["Ti", "2g", 0, 0, 0.3777], ["Mo", "1c", 0.5, 0.5, 0], ["Co", "1d", 0.5, 0.5, 0.5], ["Co", "2h", 0.5, 0.5, 0.2586]], "relaxed_in": "r²SCAN", "starting_structure": "a calculated one from the Alexandria database"}, "values": {"log_moment_slope_with_log_volume": 2.2, "hydrostatic_bulk_modulus_GPa": 163}, "ground_state": {"method": "r²SCAN", "program": "dft", "energy_above_hull_meV_per_atom": 30, "magnetic_order": "ferromagnetic", "kind_of_order_is_decided_in_this_method": false}, "notes_on_the_results": {"notes": ["With 2% less and more volume (steps of 0.02 in ln V), and the shape and atoms relaxed, in the same magnetic order, the pressure changes by +3.39 and −3.12 GPa, which is a bulk modulus of 163 GPa. Each 1% of volume changes a by 0.32% and c by 0.35%.", "The integral of the spin density's size, which is 0.78 μB per atom, changes by −4.38% when squeezed and by +4.41% when stretched, so d ln m/d ln V is 2.20. The net moment changes by +0.012 and −0.013 μB per formula unit.", "The remaining notes are on the crystal's structure and ground state.", "The magnetic order is undecided, since the lowest states are too close to rank with confidence."]}, "run_times": {"this_property": ["r²SCAN relaxation in a fixed cell, 5 runs (8 atoms, 768 k-points, spin-polarised): from 8 s (1 step) to 34 s (3 steps) on 16 vCPUs, summing to 92 s."]}}